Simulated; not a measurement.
{"formula": "Mg2CuZn", "space_group": "Cmcm", "property": "optical response and colour of a metal", "method": {"name": "r²SCAN", "program": "dft", "known_error": "In our tests on 21 metals, its reflectance near 633 nm missed the measured one by 4 percentage points in the median, but by 19 to 28 in copper, TiN and AuAl₂, and in an earlier test by 38 in VN."}, "notes": ["The spectrum is that of independent particles, without local fields or spin–orbit coupling. The free electrons' damping isn't calculated, but taken as 0.1 eV. The transitions between bands are smeared by 0.1 eV, and their lifetimes, which would smooth peaks and dips, are left out.", "A reflectance is a flat surface's at normal incidence, and the colour is that of its mirror reflection in daylight. They and ε are means over polarisations. The film is free-standing and has that mean ε, and the sunlight is AM1.5G. The sphere is far smaller than the wavelength, and a value for a range is a mean over photon energy.", "r²SCAN puts the filled d bands of Cu too high, so any transitions from them begin too low, in a true metal by some tenths of an eV.", "The lowest plasmon is taken as the first energy at which ε₁ rises through zero with an ε₂ under 2, or under 5 if that zero is sharp. The strongest peak of energy loss can lie far higher. Over 8 eV ε₁ often grazes zero, so the plasmon can be many eV wide, and another zero could have counted. Its energy hasn't been tested against measurement."], "values": {"unscreened_plasma_energy_of_free_electrons_eV": 6.11, "least_unscreened_plasma_energy_over_polarisations_eV": 5.24, "polarisation_of_plasmon_and_onset": "along b", "lowest_plasmon_eV": 12.22, "interband_onset_eV": null, "reflectance_percent": {"450 nm": 81, "550 nm": 81, "633 nm": 80, "650 nm": 80}, "permittivity_at_633_nm": {"ε1": -30, "ε2": 25}, "interband_ε2": {"0.5 eV": 58, "0.75 eV": 48, "1 eV": 66, "1.25 eV": 71, "1.5 eV": 46, "2 eV": 23, "3 eV": 6.4, "5 eV": 2.4}, "plasmonic_quality_−ε1/ε2_at_633_nm": 1.2, "colour_CIELAB": {"L*": 92, "a*": 0, "b*": 0, "C*": 0}, "sunlight_absorbed_by_an_opaque_piece_percent": 21, "daylight_through_a_10_nm_film_percent": 16, "width_of_hyperbolic_range_eV": 0.0, "absorption_of_a_small_sphere_in_water_um2_per_um3": {"400 to 700 nm": 8.7, "700 to 1350 nm": 2.1}, "mean_interband_ε2_from_800_to_2500_nm": 58}, "structure": {"cell": {"a": 8.124, "b": 6.636, "c": 4.902}, "sites": [["Mg", "8g", 0.1844, 0.3487, 0.25], ["Cu", "4c", 0, 0.6758, 0.25], ["Zn", "4a", 0, 0, 0]], "relaxed_in": "r²SCAN", "starting_structure": "a calculated one from the Alexandria database"}, "ground_state": {"method": "r²SCAN", "program": "dft", "energy_above_hull_meV_per_atom": 23, "magnetic_order": "none"}, "notes_on_the_results": {"notes": ["The free electrons' plasma energy is 6.11 eV (5.2 along a, 6.9 along b and 6.1 along c). The plasmon is given for light polarised along b, where the crystal conducts best. With the transitions between bands, the lowest plasmon lies at 12.22 eV, where that polarisation's ε₁ rises through zero and ε₂, with the free electrons' part, is 0.54.", "Up to 8 eV, the mean ε₂ of the transitions between bands has a local peak of 77 at 1.2 eV. For light polarised along b, the ε₂ of the transitions between bands is already over 1 at 0.3 eV, the lowest energy that is looked at, so no onset is given. A clear window, in which it stays under 1 just above the plasmon, is looked for only where the plasmon lies under 5 eV.", "The absorption of a small sphere of it in water has no strong, clear peak between 0.5 and 5 eV, but rises to 184 μm² per μm³ by 5 eV. The sphere's plasmon needs ε₁ near −3.5 and a small ε₂.", "From 0.76 eV to 1.16 eV, ε₁ is negative for one polarisation and positive for another. But to count as hyperbolic it has to be larger in size than ε₂ in both, and no such range is 0.05 eV wide. Within that stretch it comes nearest at 0.92 eV, where ε is 12 + 64i along a, −37 + 52i along b and 16 + 68i along c."]}, "run_times": {"this_property": ["r²SCAN single point with independent-particle optics (8 atoms, 504 k-points, 252-point k-mesh for the optics, 92 bands, k·p interpolation between the k-points): 69 s on 4 vCPUs (AMD EPYC)."]}}